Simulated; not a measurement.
{"formula": "AcAuSi", "space_group": "P6_3/mmc", "property": "relaxed structure and formation energy", "method": {"name": "r²SCAN", "program": "our DFT code", "known_error": "On alloys and other crystals with few anions or none in our tests, it missed measured formation enthalpies by 0.05 eV per atom and volumes by 1.5% on average."}, "notes": ["A learned potential took the relaxation's first steps, and DFT finished it. No distortion of lower symmetry was looked for, except any that an order of spins or orbitals brings, so the crystal may be unstable against one.", "The values with spin–orbit coupling rest on a further run, with no atom moved. All the others leave it out. In our tests on six compounds, our DFT code and VASP differed by 0.01 eV per atom on average in the coupling's effect on the formation energy.", "The hull is built from a list of measured and predicted phases of these elements, in the same method. Most of those were relaxed by a learned potential and then loosely by DFT, which in a few left the potential's cell as it was.", "In our tests the cohesive energies of 22 transition metals missed by 0.4 eV per atom on average, and a compound carries its elements' errors in proportion.", "The states at the Fermi level are averaged over about 0.1 eV.", "The formation energy is relative to fcc Ac, fcc Au and diamond Si.", "Actinium has no stable isotope, so this crystal is radioactive."], "caution": "Some of these results are doubtful; see the notes after them.", "values": {"formation_energy_eV_per_atom": -0.899, "energy_above_hull_meV_per_atom": 0, "cohesive_energy_eV_per_atom": 4.77, "band_gap_eV": 0.0, "states_at_fermi_level_per_eV_per_atom": 0.3, "unenhanced_sommerfeld_coefficient_mJ_per_K2_per_mol_of_atoms": 0.7, "density_g_per_cm3": 9.91, "volume_Å3_per_atom": 25.24, "magnetic_order": "none", "formation_energy_with_spin_orbit_eV_per_atom": -0.922, "band_gap_with_spin_orbit_eV": 0.0, "states_at_fermi_level_with_spin_orbit_per_eV_per_atom": 0.34, "dimensions_of_bonding": 3, "is_polar": false, "nearest_neighbours_Å": {"Au–Si": 2.57, "Ac–Au": 3.39}, "neighbours": {"Ac": "6 Au at 3.39 Å and 6 Si at 3.39 Å", "Au": "3 Si at 2.57 Å and 6 Ac at 3.39 Å", "Si": "3 Au at 2.57 Å and 6 Ac at 3.39 Å"}, "lowest_mixture_of_other_formulas": [{"formula": "Ac3Au2Si4", "space_group": "C2/m", "share_of_atoms": 0.75, "formation_energy_eV_per_atom": -0.848, "structure_is_from": "Alexandria"}, {"formula": "AcAu2", "space_group": "P6/mmm", "share_of_atoms": 0.25, "formation_energy_eV_per_atom": -0.919, "structure_is_by_analogy": true}], "energy_above_that_mixture_meV_per_atom": -32}, "structure": {"cell": {"a": 4.449, "c": 8.835}, "sites": [["Ac", "2a", 0, 0, 0], ["Au", "2c", "1/3", "2/3", 0.25], ["Si", "2d", "1/3", "2/3", 0.75]], "relaxed_in": "r²SCAN", "before_relaxation": {"source": "a guess, made by putting other elements into another crystal's structure, and relaxing or resizing it with learned potentials", "space_group": "P6_3/mmc", "cell": {"a": 4.434, "c": 8.888}, "sites": [["Ac", "2a", 0, 0, 0], ["Au", "2c", "1/3", "2/3", 0.25], ["Si", "2d", "1/3", "2/3", 0.75]]}}, "notes_on_the_results": {"notes": ["Learned potentials relaxed some other structures of this formula and put them higher, and DFT didn't calculate them, so one may still be lower. The nearest is in space group P-6m2, and is estimated to lie about 15 meV per atom higher.", "The relaxed crystal is itself among the listed phases, one built by analogy with a form of YAuSi.", "No lower state came from starting with parallel spins.", "Its electrons could fill whole bands, but these overlap the next by at least 1.08 eV."]}, "run_times": {"relaxation_and_ground_state": ["The learned potential PET-MAD, first guess at the structure, which DFT may not use (6 atoms): 11 s on 4 vCPUs (AMD EPYC).", "Our DFT code, r²SCAN single point, 5 runs (6 atoms): from 14 s (256 k-points, light settings) to 47 s (256 k-points, spin-polarised, light settings) on 4 vCPUs (Intel Xeon), summing to 2.2 min.", "Our DFT code, r²SCAN relaxation (6 atoms, 405 k-points, 4 steps): 32 s on 4 vCPUs (Intel Xeon).", "Our DFT code, r²SCAN relaxation (6 atoms, 726 k-points, 5 steps): 26 s on 16 vCPUs (Intel Xeon).", "Our DFT code, r²SCAN single point with band energies (6 atoms, 405 k-points, bands at 147 k-points): 26 s on 4 vCPUs (Intel Xeon).", "Our DFT code, r²SCAN single point with density of states (6 atoms, 196 k-points, 1,568-point k-mesh for the density of states): 20 s on 4 vCPUs (Intel Xeon).", "Our DFT code, r²SCAN+SOC single point with density of states (6 atoms, 196 k-points, 1,568-point k-mesh for the density of states): 64 s on 16 vCPUs (Intel Xeon).", "Together these used 39 vCPU-minutes."]}}